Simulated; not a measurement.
{"film": "amorphous In–Ga–Sn–Zn oxide (In:Ga:Sn:Zn = 2:1:1:2)", "defect": "a proton", "series": "Protons in whole cells of amorphous oxides, from film to film", "method": "Plane-wave PAW DFT in our DFT code, at the one k-point (¼, ¼, ¼) and at the film's own fixed lattice. r²SCAN found the structures, with the middle of a smooth cutoff at 330 eV in the searches and then at 540 eV. HSE06, DD-PBE0 and HISS are single points at those structures, at 510 eV. DD-PBE0 has 1/ε∞ = 0.259 of exact exchange, by the film's calculated ε∞, and HISS is a double range-separated hybrid. An even number of electrons was relaxed without spin, and then tested for a lower magnetic state in r²SCAN, but not in the hybrids. \"HSE06, relaxed\" has each structure converged again in HSE06. The search alone was at the k-point (½, ½, ½). A site is named by the metals about its O in the perfect film. The proton was relaxed from three starts on every O, and from more on the lower ones, with no anneal of the film. The hydride was relaxed in holes throughout the cell, and again about the lowest. A minimum or a hop wasn't kept if its atoms that move over 0.5 Å are 20 or more, and form a chain across the cell, and so join their own images. A glass can relax for good when it's disturbed. So at low or limiting minima the defect was undone and the film relaxed, and any gain of over 0.05 eV was added back there, and at each minimum that is nearer to that film than to the first. That test can miss a gain, so a low site may still owe some of its depth to one. It can also find a gain that a form hadn't taken, which puts that form too high. At −1, H was also searched throughout the cell as a hydroxyl beside two electrons that metals trap, mostly by drawing two metals together as the O between them made way, or by making room for a lone pair on any Sn, Sb or Ge. That search was at (¼, ¼, ¼), and passed over any form whose undoing left the glass itself lower. Each such form has its own correction for images. It had no hops, so how fast it arises is unknown. The table's energies are r²SCAN single points at 540 eV on the search's structures. An O's lowest minimum may also be one that the search for hops came upon, and the low sites were searched hardest. The cell's lowest were relaxed again at 540 eV. A formation energy has the Fermi level at the same method's conduction edge, with the atoms at rest, counts O from ½O₂ and H from ½H₂, and has Kumagai and Oba's correction for a charge's images, as the mean over the cell's converged structures at that charge. The level is the Fermi level at which the lowest forms that were found at the two charges tie, wherever they lie in the cell. It's counted from that edge, so one in the gap is negative. Lengths, charges and harmonic wavenumbers are r²SCAN's. A metal counts as bonded to O and to H within 2.65 and 2.45 Å for In, 2.35 and 2.2 Å for Ga, 2.6 and 2.35 Å for Sn and 2.5 and 2.25 Å for Zn. A bond to O is broken or made if it passes that by 0.15 Å on both sides.", "film's_making": "The film is modelled by 6 cubic and periodic cells of 145 atoms, with no surface and no hydrogen of their own. They're fully oxidised (In at +3, Ga at +3, Sn at +4, Zn at +2), so no cation dopes them, and they have no carriers. A learned potential cooled each from a melt, at 30 K/ps from 1,900 to 700 K, at no pressure. Its cations began mixed at random, and cells so small can't show whether they would separate. 1 more of this film's cells was dropped for beginning to crystallise. r²SCAN relaxed the cells to zero pressure, though a cube keeps a shear stress, mostly of 1 to 2 GPa, and aged them: it put a vacancy (neutral, and +2) or a proton at each O, or a hydride beside each metal atom, relaxed, undid that and relaxed again, and kept forms that were over 0.04 eV lower with no O–O or metal–metal bond. A wider search can still find lower ones. A sputtered or ALD film isn't made so, and its structure may differ.", "known_errors": "The following tests are of the same methods in amorphous In–Ga–Zn oxides, and not in this film. In six cells of different compositions, r²SCAN's search for the proton went on with more starts at every O and about 70% more hops, which lowered the lowest site in one, by 0.06 eV. An anneal by a learned potential, of 32 ps at up to 900 K, then led to a deeper site in two, by 0.12 and 0.18 eV (9 and 15% of the long-range barrier), or in all six, by up to 0.5, if changes that span the cell count. None of those cells was of lowered density. Some of a site's depth in a hybrid may be a gain of the film's that r²SCAN lacks. The remaining tests were of defects at single sites in such films. Forms in five compositions were relaxed again in cells eight times as large, in r²SCAN at the lower cutoff and with no new search. Some bare vacancies then gave their electrons to the band, and fell by 0.4 to 1.5 eV (30% of r²SCAN's gap or more), so the small cell can hold forms that a film wouldn't. They were all three neutral ones whose filled level lay within 0.3 eV of the conduction edge, three of 13 from there to 0.7, and seven of nine at +1 within 0.6, but none of 13 deeper forms. With electrons kept at the defect, 39 levels moved by 0.05 eV (root mean square; 4% of that gap), and 81 formation energies by 0.06, but 20 others, in which more than five atoms move over 0.5 Å, by 0.18 (15%). At the same structures, 16 r²SCAN levels differed in VASP by 0.04 eV, and 40 formation energies by 0.07 (root mean squares; 3 and 5% of the gap). From each method's conduction edge, 29 levels lay on average 0.57 eV higher in r²SCAN than in the RPA with G₀W₀'s edge, and 0.40 higher in HSE06 (19 and 14% of G₀W₀'s gap). DD-PBE0's and HISS's differed from the RPA's by 2 and 5% of it (root mean squares), though their gaps are 17% wider. Those tests were made before the hydroxyl was searched at −1. With about twice the starts its energy stayed within 0.05 eV at 17 of 24 sites, fell at six, by up to 0.3 eV (about 25% of r²SCAN's gap), and rose at one, by 0.4. A site then also starts from the whole cell's other minima, which lowered about one in eight, by a median of 0.3 eV and up to 1.2. Others may be missed by as much. In cells eight times as large, 20 forms with two electrons trapped beside one H were relaxed again too. Five of the nine whose filled level lay over r²SCAN's conduction edge or within 0.3 eV of it gave them to the band, but none of 11 deeper ones. With their electrons kept, their levels moved by 0.05 eV (root mean square; 3% of r²SCAN's gap). With the hydroxyl, 13 r²SCAN levels differed in VASP by 0.02 eV (2% of the gap), and 11 lay on average 0.57 eV over the RPA's, HSE06's 0.36 over, DD-PBE0's 0.04 under and HISS's 0.06 over (19, 12, 1 and 2% of G₀W₀'s gap). The correction for images puts its whole charge at the H, which by a model of two point charges lowers its level by about 0.02 eV.", "lab_check": "Nothing that this method gives for defects in this film has been checked against measurements. Against six measured amorphous oxides with Sn or Mg, HSE06's gaps were on average 31% too narrow, and HISS's and DD-PBE0's 12 and 15% off (root mean squares). What follows is of the same method in oxides of In, Ga and Zn alone. We found no measured thermodynamic level or formation energy of this defect in an amorphous film, so those and their trends with composition are unchecked. r²SCAN and HSE06 make H a shallow donor in crystalline ZnO, In₂O₃ and β-Ga₂O₃, as H or muonium is observed to be, while DD-PBE0 and HISS put its (+1/−1) level 0.3 eV under β-Ga₂O₃'s conduction edge. In dense amorphous InGaZnO₄ each method makes the lowest H⁺ stabler than the lowest H⁻ up to the conduction edge, in all eight cells, and in HSE06 no neutral atom was stable at any of 58 sites, as measured carriers and muons imply. A hydroxyl beside two trapped electrons, which was searched after that check, is stabler than the cell's lowest H⁺ at the edge in one of them in DD-PBE0 and HISS, and in none in r²SCAN or HSE06. With no bar set, H⁻'s filled level there (at the 50 or so sites where it stood out from the valence band) was on average 27% shallower in HSE06 than a measured state that grows with H but may be OH's, and 3 to 6% deeper in HISS and DD-PBE0. Five of hydrogen's harmonic wavenumbers in crystalline ZnO and In₂O₃ were 5.3% from measured ones in r²SCAN (root mean square, with the stretches' anharmonicity taken out), which just misses our bar of 5%. HSE06's gap of amorphous InGaZnO₄ is 21% under measured ones, and DD-PBE0's and HISS's are 8 to 9% over.", "cell": {"name": "cell 4", "atoms": "In20 Ga10 Sn10 Zn20 O85", "side_Å": 12.18, "film's_density_g/cm³": 6.36, "defects_per_cm³": "6e+20"}, "table_in_r²SCAN": {"columns": "the O and its metals; and at its lowest minimum, H's distances to that O and to the next in Å, the furthest move of an atom of the film in Å, and the energy. Energies are in eV, over the table's lowest.", "rows": ["60 GaZn3 0.986 1.79 0.5 1.42", "61 SnZn3 0.974 2.48 2.3 1.19", "62 InGaZn 1.022 1.59 0.7 0.54", "63 In4 0.968 2.25 0.8 1.16", "64 InGaSnZn 0.974 2.11 0.6 1.15", "65 In3 1.024 1.48 0.4 0.57", "66 In3Sn 0.971 2.22 1.2 1.75", "67 In2GaSn 1.029 1.46 1.3 0.96", "68 Sn2Zn 0.990 1.85 0.8 0.76", "69 GaSn2 1.001 1.75 0.6 1.60", "70 InSnZn 0.981 1.87 0.2 1.12", "71 In2SnZn 0.979 2.37 0.6 1.33", "72 GaSnZn2 0.984 1.83 1.2 0.97", "73 GaSnZn 1.008 1.65 0.4 0.95", "74 In2GaZn 1.001 1.60 0.9 0.44", "75 In3Ga 1.002 1.64 1.1 1.36", "76 InSn2Zn 0.998 1.80 0.3 0.75", "77 InZn3 1.065 1.44 0.9 0.91", "78 InGaZn 0.990 1.96 1.4 0.59", "79 GaZn2 0.976 2.24 0.5 0.60", "80 In2Ga 1.000 1.65 0.2 0.82", "81 GaSnZn2 1.016 1.53 0.4 1.55", "82 InSnZn 1.032 1.58 1.3 0.53", "83 In2Sn 1.024 1.49 0.5 1.13", "84 In2Zn 0.990 1.73 0.2 0.00", "85 InGaSn 0.973 2.55 0.2 0.94", "86 Sn2Zn 0.977 2.25 0.5 1.02", "87 In3Zn 1.025 1.50 0.4 1.17", "88 In3SnZn 0.983 1.84 0.6 1.51", "89 InSnZn 0.988 1.81 0.7 0.56", "90 InSn2Zn 1.011 1.58 0.5 1.37", "91 In2GaZn 0.973 2.27 0.6 1.32", "92 In2Sn 0.997 1.68 0.3 0.59", "93 InSn2 0.975 2.35 0.5 1.01", "94 SnZn3 0.968 2.17 0.8 1.21", "95 InSn2Zn 1.025 1.57 1.1 1.22", "96 In2Zn2 0.992 1.88 1.8 1.04", "97 Ga2Zn 1.030 1.57 0.6 1.27", "98 InGaSnZn 1.014 1.61 0.8 2.02", "99 In3Sn 1.005 1.66 0.4 1.58", "100 InGaZn 1.014 1.63 1.0 0.93", "101 In2SnZn 0.978 2.07 1.3 1.06", "102 In3Zn 1.006 1.65 1.4 1.04", "103 InGaZn 0.993 1.87 0.3 1.23", "104 InSnZn2 1.018 1.65 1.6 0.71", "105 In2Zn 0.972 2.60 0.4 0.48", "106 InZn3 0.989 1.73 1.0 0.87", "107 In2SnZn 0.990 1.75 1.7 0.65", "108 InGaZn 0.982 1.85 0.5 1.02", "109 InGa2 0.987 1.76 0.9 1.25", "110 In2SnZn 0.995 1.77 0.7 0.75", "111 InGa2Zn 0.977 1.88 0.5 1.89", "112 In2Zn2 1.004 1.68 0.9 1.36", "113 In3Zn 0.976 2.22 0.4 1.79", "114 InGa2Zn 0.967 2.21 1.2 1.00", "115 In2Zn2 0.993 1.83 0.9 1.00", "116 In2Sn 1.044 1.44 0.5 0.09", "117 Ga2Sn 0.981 2.35 0.4 2.11", "118 InSnZn 0.993 1.69 0.7 0.59", "119 In2GaZn 1.106 1.31 0.4 0.66", "121 GaZn3 0.974 2.05 1.0 0.97", "122 InSnZn 0.967 2.37 0.8 0.80", "123 In2Sn 0.986 1.90 0.3 0.50", "124 In3Zn 0.970 2.06 0.9 1.11", "125 In3Sn 0.981 1.86 0.4 1.83", "126 Zn4 0.988 1.80 0.8 0.13", "127 SnZn2 1.018 1.57 0.3 0.87", "128 In2SnZn 0.976 2.16 0.5 0.91", "129 In2Ga 0.972 2.05 1.2 0.63", "130 GaSnZn 1.001 1.69 0.2 0.72", "131 InGaZn 0.989 1.81 0.7 0.66", "132 InSn2 1.054 1.51 0.8 0.97", "133 InGaSnZn 0.985 2.00 0.6 1.59", "134 GaSnZn 0.984 2.21 0.5 1.34", "135 SnZn2 0.968 2.45 0.7 0.47", "136 InSnZn 0.996 1.69 0.5 0.34", "137 Sn2Zn 1.012 1.77 1.0 1.23", "138 In2Sn 0.996 1.72 1.9 0.33", "139 In2Sn2 1.018 1.60 0.6 0.97", "140 Ga2Zn 0.999 1.71 0.3 1.50", "141 GaSn2Zn 0.987 1.95 0.4 0.95", "142 In3Zn2 1.001 1.62 0.5 0.92", "143 In2Zn 0.986 1.82 0.2 0.30", "144 InGaSn 0.980 2.14 1.6 0.49"], "mean_eV": 0.99, "standard_deviation_eV": 0.44, "mean_by_metals_eV": {"In2Zn": "0.26 at 3 sites", "In2Sn": "0.53 at 5 sites", "InSnZn": "0.66 at 6 sites", "In2GaZn": "0.80 at 3 sites", "InGaZn": "0.83 at 6 sites", "In2SnZn": "0.94 at 5 sites", "Sn2Zn": "1.00 at 3 sites", "GaSnZn": "1.01 at 3 sites", "InSn2Zn": "1.11 at 3 sites", "In2Zn2": "1.13 at 3 sites", "In3Zn": "1.28 at 4 sites", "InGaSnZn": "1.59 at 3 sites", "In3Sn": "1.72 at 3 sites"}}, "O_on_which_no_minimum_was_kept": {"In2Zn2": 1}, "cell's_gap_eV": {"r²SCAN": 1.27, "HSE06": 2.37, "DD-PBE0": 3.15, "HISS": 3.29, "HSE06, relaxed": 2.43}, "lowest_at_charge_+1": [{"site": "O 84 (In2Zn)", "its_metals_in_the_perfect_film_(and_how_many_O_each_has)": "Zn at 1.95 Å (5 O), In at 2.06 Å (5 O), In at 2.12 Å (6 O)", "hydrogen_is": "a hydroxyl", "hydrogen": [{"nearest_O_Å": 0.991, "next_O_Å": 1.73, "between_those_O_Å": 2.64, "nearest_O's_metals": "Zn at 2.08 Å (5 O), In at 2.13 Å (5 O), In at 2.42 Å (6 O)", "Bader_charge_e": 0.62}], "H's_wavenumbers_cm⁻¹": [3239, 1088, 777], "film's_change": {"furthest_move": "O by 0.23 Å"}, "atoms_within_3.5_Å_xyz": "H 0.00 0.00 0.00; O 0.87 0.43 0.21; O -1.73 0.00 0.02; Zn 0.35 2.37 -0.32; In 1.03 0.07 2.30; O -0.86 -0.69 2.46; In -1.98 0.27 -2.01; O 0.04 -0.01 -3.07; In -2.45 -1.64 1.25; O -0.75 2.35 -2.13; In 3.20 0.46 -0.42; O -1.41 2.90 0.60; O 2.10 2.06 -1.51; Sn -2.94 1.54 0.84", "formation_energy_eV": {"r²SCAN": -1.47, "HSE06": -1.32, "DD-PBE0": -0.99, "HISS": -0.98, "HSE06, relaxed": -1.28}}, {"site": "O 84 (In2Zn)", "its_metals_in_the_perfect_film_(and_how_many_O_each_has)": "Zn at 1.95 Å (5 O), In at 2.06 Å (5 O), In at 2.12 Å (6 O)", "hydrogen_is": "a hydroxyl", "hydrogen": [{"nearest_O_Å": 1.016, "next_O_Å": 1.55, "between_those_O_Å": 2.53, "nearest_O's_metals": "Zn at 2.11 Å (5 O), In at 2.15 Å (5 O), In at 2.21 Å (5 O)", "Bader_charge_e": 0.64}], "H's_wavenumbers_cm⁻¹": [2734, 1180, 936], "film's_change": {"furthest_move": "Zn by 0.46 Å", "bonds_broken": "1 In–O", "bonds_made": "1 Zn–O"}, "atoms_within_3.5_Å_xyz": "H 0.00 0.00 0.00; O 0.93 0.38 0.17; O -1.55 -0.09 -0.06; Zn 0.49 2.36 -0.42; In 1.15 0.04 2.28; O -0.71 -0.77 2.40; In -1.79 0.19 -2.10; In 3.03 0.29 -0.51; In -2.29 -1.72 1.18; O -1.23 2.85 0.53; O 0.20 -0.09 -3.17; Sn -2.74 1.48 0.77; O -0.59 2.27 -2.23; O 2.19 1.98 -1.60", "formation_energy_eV": {"r²SCAN": -1.4, "HSE06": -1.26, "DD-PBE0": -0.93, "HISS": -0.92, "HSE06, relaxed": -1.24}}, {"site": "O 116 (In2Sn)", "its_metals_in_the_perfect_film_(and_how_many_O_each_has)": "In at 2.04 Å (6 O), Sn at 2.06 Å (6 O), In at 2.13 Å (6 O)", "hydrogen_is": "a hydroxyl", "hydrogen": [{"nearest_O_Å": 1.044, "next_O_Å": 1.44, "between_those_O_Å": 2.47, "nearest_O's_metals": "In at 2.11 Å (6 O), In at 2.24 Å (6 O), Sn at 2.25 Å (6 O)", "Bader_charge_e": 0.64}], "H's_wavenumbers_cm⁻¹": [2253, 1244, 1182], "film's_change": {"furthest_move": "O by 0.51 Å", "move_over_0.5_Å": "1 O", "bonds_broken": "1 In–O", "bonds_made": "1 Zn–O"}, "atoms_within_3.5_Å_xyz": "H 0.00 0.00 0.00; O -1.03 -0.09 -0.14; O 1.37 0.43 0.10; O -0.27 -0.73 2.32; In -1.30 0.26 -2.21; Zn 0.97 2.34 -0.46; In 1.61 0.08 2.16; In -1.84 -1.73 1.16; Sn -2.29 1.56 0.74; O -0.76 2.87 0.47; O -0.14 2.30 -2.32; O 0.68 -0.05 -3.25; In 3.36 0.27 -0.58; O -2.87 1.48 -1.27", "formation_energy_eV": {"r²SCAN": -1.38, "HSE06": -1.29, "DD-PBE0": -0.96, "HISS": -0.99, "HSE06, relaxed": -1.26}}], "lowest_H⁻_at_charge_−1,_from_135_starts": [{"hydrogen_is": "H on metal", "hydrogen": [{"nearest_O_Å": 2.541, "its_metals": "In at 1.75 Å (5 O)", "Bader_charge_e": -0.39}], "H's_wavenumbers_cm⁻¹": [1672, 713, 486], "film's_change": {"furthest_move": "O by 1.60 Å", "move_over_0.5_Å": "2 O and 1 Zn", "bonds_broken": "1 In–O and 1 Zn–O", "bonds_made": "1 Sn–O and 2 Zn–O"}, "atoms_within_3.5_Å_xyz": "H 0.00 0.00 0.00; In -1.66 -0.57 -0.02; O 2.48 -0.08 0.53; O -1.07 -1.50 -1.95; O -0.63 2.39 1.12; Ga 2.41 0.70 -1.10; O -1.55 -0.02 2.34; In -0.78 2.56 -0.95; O -2.49 1.16 -1.17; O 1.42 -2.70 -0.69; O 1.75 2.42 -0.98; In 2.10 -2.05 1.15; O -1.45 -2.82 0.37; O -0.12 1.62 -2.76; O 2.01 -0.43 -2.50; Zn 1.17 2.33 1.92; Ga -0.05 -0.43 3.35; In 0.06 -0.42 -3.42", "formation_energy_eV": {"r²SCAN": 1.26, "HSE06": 0.96, "DD-PBE0": 0.59, "HISS": 0.29, "HSE06, relaxed": 0.92}}, {"hydrogen_is": "H on metal", "hydrogen": [{"nearest_O_Å": 2.261, "its_metals": "In at 1.85 Å (5 O), In at 1.92 Å (5 O)", "Bader_charge_e": -0.42}], "H's_wavenumbers_cm⁻¹": [1453, 1168, 692], "film's_change": {"furthest_move": "O by 1.30 Å", "move_over_0.5_Å": "1 O", "bonds_broken": "1 In–O", "bonds_made": "1 In–O"}, "atoms_within_3.5_Å_xyz": "H 0.00 0.00 0.00; In 0.57 1.25 -1.23; In 1.24 -1.47 -0.01; O -1.35 -0.94 1.55; O 0.59 -0.95 -2.29; O 2.50 0.67 -0.19; O -0.14 2.61 0.23; Ga -2.74 -0.18 0.64; O 1.19 -1.69 2.03; Sn 0.00 -0.27 2.94; O -2.56 -1.17 -0.96; O -1.22 1.33 -2.47; O 1.53 1.09 2.51; O 0.00 -3.11 -0.43; O -2.80 1.68 0.66; Zn 1.36 2.73 1.52", "formation_energy_eV": {"r²SCAN": 1.35, "HSE06": 1.08, "DD-PBE0": 0.72, "HISS": 0.49, "HSE06, relaxed": 1.04}}], "level_(+1/−1)_with_H⁻_alone_at_−1,_from_the_conduction_edge_eV": {"r²SCAN": 1.37, "HSE06": 1.14, "DD-PBE0": 0.79, "HISS": 0.64, "HSE06, relaxed": 1.1}, "methods_agree_on_its_sign": true, "lowest_hydroxyls_beside_two_trapped_electrons_at_charge_−1,_from_387_starts": [{"hydrogen_is": "a hydroxyl", "hydrogen": [{"nearest_O_Å": 0.978, "next_O_Å": 2.33, "between_those_O_Å": 3.06, "nearest_O's_metals": "Zn at 2.06 Å (5 O), Sn at 2.10 Å (6 O), In at 2.58 Å (4 O)", "Bader_charge_e": 0.59}], "trapped_electrons": {"of_the_highest_filled_level": "In with 4 O has 19% (and gains 0.54 e), In with 4 O has 17% (and gains 0.53 e)", "closest_of_those_metals": "In–In at 2.76 Å, against 3.10 in the perfect film"}, "H's_wavenumbers_cm⁻¹": [3543, 994, 691], "film's_change": {"furthest_move": "O by 1.08 Å", "move_over_0.5_Å": "2 O and 1 In", "bonds_broken": "2 In–O", "bonds_made": "1 In–O"}, "atoms_within_3.5_Å_xyz": "H 0.00 0.00 0.00; O -0.38 -0.90 -0.03; O -0.79 1.95 1.01; O 2.02 1.13 0.54; Sn 0.97 -1.89 -1.29; Zn 0.06 -1.78 1.79; Zn -1.96 0.54 1.65; O 1.71 -0.16 -2.07; O -1.56 0.31 -2.27; O 2.13 -1.91 0.41; O 0.86 -0.15 2.80; Sn 0.96 1.81 2.10; In -2.73 -0.99 -1.09; Zn -0.91 2.10 -2.13; In 2.40 1.71 -1.47; O -1.71 -1.11 2.60; O 0.75 2.94 -1.56", "formation_energy_eV": {"r²SCAN": 0.73, "HSE06": 0.32, "DD-PBE0": -0.04, "HISS": -0.2, "HSE06, relaxed": 0.28}, "notes": ["Here, in r²SCAN, the highest filled level lies over the conduction edge or within 0.3 eV of it, so in a larger cell the band may take its electrons."]}, {"hydrogen_is": "a hydroxyl", "hydrogen": [{"nearest_O_Å": 1.045, "next_O_Å": 1.47, "between_those_O_Å": 2.51, "nearest_O's_metals": "Zn at 1.90 Å (4 O), In at 2.26 Å (6 O), In at 2.27 Å (4 O)", "Bader_charge_e": 0.63}], "trapped_electrons": {"of_the_highest_filled_level": "Ga with 3 O has 19% (and gains 0.59 e), In with 4 O has 18% (and gains 0.53 e)", "closest_of_those_metals": "Ga–In at 2.68 Å, against 3.36 in the perfect film"}, "H's_wavenumbers_cm⁻¹": [2199, 1294, 1162], "film's_change": {"furthest_move": "O by 2.08 Å", "move_over_0.5_Å": "4 O, 3 Zn and 1 Ga", "bonds_broken": "1 In–O, 1 Ga–O and 5 Zn–O", "bonds_made": "3 In–O and 4 Zn–O"}, "atoms_within_3.5_Å_xyz": "H 0.00 0.00 0.00; O 0.14 0.73 -0.74; O -0.15 -0.95 1.11; Ga 1.31 -0.40 1.99; Zn -0.11 -0.07 -2.45; In -1.98 -0.38 1.92; O -2.79 -0.39 -0.14; In 2.12 1.80 -0.49; O 1.78 1.39 1.72; In -1.50 2.28 -0.90; Zn -2.13 -1.85 -1.27; O -1.07 1.58 2.49; O 3.18 0.03 -0.69; O 0.50 3.29 -0.26", "formation_energy_eV": {"r²SCAN": 1.02, "HSE06": 0.95, "DD-PBE0": 0.62, "HISS": 0.86, "HSE06, relaxed": 0.91}}, {"hydrogen_is": "a hydroxyl", "hydrogen": [{"nearest_O_Å": 0.986, "next_O_Å": 1.76, "between_those_O_Å": 2.68, "nearest_O's_metals": "Ga at 1.85 Å (4 O), Sn at 2.18 Å (6 O)", "Bader_charge_e": 0.62}], "trapped_electrons": {"of_the_highest_filled_level": "Sn with 3 O has 29% (and gains 1.02 e)"}, "H's_wavenumbers_cm⁻¹": [3283, 1136, 760], "film's_change": {"furthest_move": "Sn by 1.73 Å", "move_over_0.5_Å": "1 Sn, 1 Zn and 3 O", "bonds_broken": "4 Sn–O and 3 Zn–O", "bonds_made": "1 Sn–O and 1 Zn–O"}, "atoms_within_3.5_Å_xyz": "H 0.00 0.00 0.00; O -0.86 -0.01 -0.49; O 1.59 -0.61 0.41; Ga -1.57 1.61 -1.01; O 0.87 2.29 0.86; Zn 2.29 1.23 0.19; Sn -1.79 -1.96 -0.13; O 0.06 -2.58 -0.61; In 1.60 -1.40 -1.61; In 0.84 -2.39 1.37; O 2.11 0.95 -1.76; O -1.16 -2.01 1.81; Sn 0.21 1.65 2.75; O -2.03 2.52 0.49; O -0.67 2.52 -2.29", "formation_energy_eV": {"r²SCAN": 1.14, "HSE06": 0.63, "DD-PBE0": 0.28, "HISS": -0.02, "HSE06, relaxed": 0.59}, "notes": ["Here, in r²SCAN, the highest filled level lies over the conduction edge or within 0.3 eV of it, so in a larger cell the band may take its electrons.", "The film doesn't go back once this form is undone, but in r²SCAN stays 0.55 eV over where it began, which could hide a gain of its own."]}], "that_level_with_the_lower_of_H⁻_and_a_hydroxyl_beside_two_trapped_electrons_eV": {"r²SCAN": 1.1, "HSE06": 0.82, "DD-PBE0": 0.48, "HISS": 0.39, "HSE06, relaxed": 0.78}, "methods_agree_on_that_one's_sign": true, "note_on_it": "In r²SCAN it rests on a shallow trap, whose electrons the band may take in a larger cell.", "notes": ["The defect was undone at 49 minima of charge +1, and the film gained under 0.05 eV at each."], "run_times": ["rough r²SCAN relaxations of a search, in our DFT code, 170 runs (145 to 146 atoms): 74 to 2,182 s each on 4 vCPUs (AMD EPYC, Intel Xeon).", "r²SCAN single points at the search's sites, with the search for lower states, in our DFT code, 4 runs (146 atoms): 65 to 125 s each on one H100.", "r²SCAN relaxation and single point, in our DFT code, 13 runs (145 to 146 atoms): 152 to 437 s each on 8 vCPUs (AMD EPYC, Intel Xeon).", "single points in HSE06, DD-PBE0, HISS, with the search for lower states, in our DFT code, 19 runs (145 to 146 atoms): 38 to 96 s each on one H100.", "HSE06 relaxation and single point, in our DFT code, 11 runs (145 to 146 atoms): 21 to 35 s each on one H100.", "single points in r²SCAN, HSE06, DD-PBE0, HISS, with the search for lower states, in our DFT code (145 atoms): 113 s on one H100.", "single points in HSE06, with the search for lower states, in our DFT code (145 atoms): 35 s on one H100.", "the whole cell's rough r²SCAN force constants, by finite differences, in our DFT code, 13 runs (146 atoms): 108 to 153 s each on one H100.", "r²SCAN saddle search and single point, in our DFT code, 8 runs (146 atoms): 173 to 428 s each on 8 vCPUs (AMD EPYC, Intel Xeon).", "HSE06 saddle search and single point, in our DFT code, 8 runs (146 atoms): 29 to 39 s each on one H100.", "the molecule H₂ in each method, in our DFT code (2 atoms): 61 s on one H200.", "r²SCAN force constants by finite differences, in our DFT code, 10 runs (146 atoms): 145 to 595 s each on 8 vCPUs (AMD EPYC, Intel Xeon)."]}